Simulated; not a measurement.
{"formula": "VNi3Pt6", "space_group": "P2_1/m", "property": "magnetic ground state among collinear orders", "method": {"name": "r²SCAN", "program": "dft", "known_error": "On metals of V to Ni other than oxides and halides in our tests, it told rightly whether a magnet has a net moment or is an antiferromagnet in 82 of 96, made strong magnets' net moments 14% too large on average, and gave moments to 13 of 22 that have no magnetic order. Its competing phases and elements may have used any of our builds. Put on one zero, their energies agreed within 0.13 meV per atom in nine of ten, but about one magnetic run in fifty ended in another state."}, "notes": ["The moments are spins alone, and a site's is that within a sphere whose radius is about 0.4 of its atom's shortest bond.", "A label such as Ni1 counts that element's sites, in the structure's order.", "The values with spin–orbit coupling rest on a further run, with no atom moved and the spins started along c. All the others leave it out.", "Moments that are too large can reverse the polarisation's sign, as they do in iron.", "In our tests r²SCAN made most magnetic metals' net moments too large, a few by over half. A weak moment can be several times too large, and even a large one may not be real."], "caution": "Some of these results are doubtful; see the notes after them.", "structure": {"cell": {"a": 8.358, "b": 3.854, "c": 8.609, "beta": 91.89}, "sites": [["V", "2e", 0.0563, 0.25, 0.3915], ["Ni", "2e", 0.2543, 0.25, 0.9996], ["Ni", "2e", 0.4489, 0.25, 0.6033], ["Ni", "2e", 0.6504, 0.25, 0.1935], ["Pt", "2e", 0.1518, 0.25, 0.6967], ["Pt", "2e", 0.3623, 0.25, 0.3091], ["Pt", "2e", 0.5429, 0.25, 0.9003], ["Pt", "2e", 0.7461, 0.25, 0.491], ["Pt", "2e", 0.8462, 0.25, 0.7941], ["Pt", "2e", 0.9445, 0.25, 0.0998]], "relaxed_in": "r²SCAN", "starting_structure": "a calculated one from the Alexandria database"}, "values": {"magnetic_order": "ferrimagnetic", "kind_of_order_is_decided_in_this_method": true, "net_moment_μB_per_formula_unit": 2.6, "magnetisation_T": 0.22, "site_moments_μB": {"V": -1.31, "Ni1": 0.99, "Ni2": 0.96, "Ni3": 1.05, "Pt1": 0.16, "Pt2": 0.26, "Pt3": 0.34, "Pt4": 0.16, "Pt5": 0.15, "Pt6": 0.23}, "spin_polarisation_at_fermi_level_percent": -51, "with_spin_orbit": {"sizes_of_spin_moments_μB": {"V": 1.28, "Ni": {"from": 0.9, "to": 1.02}, "Pt": {"from": 0.14, "to": 0.33}}, "net_spin_moment_μB_per_formula_unit": 2.44}, "without_it_on_the_same_k_points": {"sizes_of_spin_moments_μB": {"V": 1.32, "Ni": {"from": 0.94, "to": 1.05}, "Pt": {"from": 0.15, "to": 0.33}}, "net_spin_moment_μB_per_formula_unit": 2.54}, "list_of_orders": [{"order": "the ground state's order (spins opposed in none of the Ni1–Ni3 pairs at 2.67 Å, none of the Ni2–Ni2 pairs at 2.80 Å, none of the V–V pairs at 2.82 Å, none of the Ni1–Ni3 pairs at 3.67 Å and all of the Ni2–V pairs at 3.71 Å)", "energy_meV_per_magnetic_atom": -15.3}, {"order": "parallel spins (0.9 μB on V)", "energy_meV_per_magnetic_atom": 0}, {"order": "spins opposed in none of the Ni1–Ni3 pairs at 2.67 Å, none of the Ni2–Ni2 pairs at 2.80 Å, none of the V–V pairs at 2.82 Å, all of the Ni1–Ni3 pairs at 3.67 Å and all of the Ni2–V pairs at 3.71 Å", "energy_meV_per_magnetic_atom": 2.8}, {"order": "spins opposed in all of the Ni1–Ni3 pairs at 2.67 Å, none of the Ni2–Ni2 pairs at 2.80 Å, none of the V–V pairs at 2.82 Å, none of the Ni1–Ni3 pairs at 3.67 Å and all of the Ni2–V pairs at 3.71 Å", "energy_meV_per_magnetic_atom": 14.5}]}, "ground_state": {"method": "r²SCAN", "program": "dft", "energy_above_hull_meV_per_atom": 33}, "notes_on_the_results": {"notes": ["By their coarse meshes of k-points, the list's energies can be several meV off.", "The polarisation is averaged over about 0.1 eV, and is negative since it favours the minority spin.", "Spins are parallel out to 3.66 Å, and opposed in all of the Ni2–V pairs at 3.70 Å and in all of the Ni3–V pairs at 3.75 Å.", "This is the lowest state found from 48 collinear starts. The list's distances and energies, per V or Ni atom, are from rougher runs with fewer k-points, on the structure relaxed from parallel spins. With the two compared states relaxed and with the full k-points, this state lies 19.4 meV per V or Ni atom below parallel spins. The list leaves out further states, from +4.3 up."]}}